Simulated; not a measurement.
{"formula": "Mg30FeAlO32", "space_group": "P4/mmm", "property": "band gap", "method": {"name": "HSE06, without phonons or spin–orbit coupling", "program": "dft", "known_error": "In our tests on 44 magnetic insulators of 3d metals, HSE06 missed the measured gap, mostly an edge of absorption, by 0.7 eV on average, and was usually too wide."}, "notes": ["Whether the gap is direct is left open, since the calculated cell is nearly 32 copies of a smaller one, whose bands it folds together.", "The remaining notes are on the crystal's structure and ground state.", "r²SCAN+U can choose the wrong magnetic order, or give one to a crystal that really has none."], "caution": "The crystal's structure or ground state is in some doubt; see the notes after the results.", "structure": {"cell": {"a": 8.403, "c": 8.424}, "sites": [["Mg", "1a", 0, 0, 0], ["Mg", "1b", 0, 0, 0.5], ["Mg", "2e", 0, 0.5, 0.5], ["Mg", "2f", 0, 0.5, 0], ["Mg", "4j", 0.2511, 0.2511, 0], ["Mg", "4k", 0.25, 0.25, 0.5], ["Mg", "8s", 0.2504, 0, 0.2491], ["Mg", "8t", 0.2518, 0.5, 0.2467], ["Fe", "1c", 0.5, 0.5, 0], ["Al", "1d", 0.5, 0.5, 0.5], ["O", "2g", 0, 0, 0.2515], ["O", "2h", 0.5, 0.5, 0.2802], ["O", "4i", 0, 0.5, 0.2542], ["O", "4l", 0.2488, 0, 0], ["O", "4m", 0.2515, 0, 0.5], ["O", "4n", 0.2391, 0.5, 0], ["O", "4o", 0.2611, 0.5, 0.5], ["O", "8r", 0.2505, 0.2505, 0.2504]], "relaxed_in": "r²SCAN+U (U = 2.5 eV on Fe)", "starting_structure": "a calculated one from the Materials Project"}, "values": {"band_gap_eV": 1.64, "gap_type": null, "least_direct_gap_eV": null, "sizes_of_the_largest_moments_within_atomic_spheres_μB": {"Fe": 2.68}}, "ground_state": {"method": "r²SCAN+U", "program": "dft", "energy_above_hull_meV_per_atom": 40, "band_gap_eV": 1.41, "magnetic_order": "ferromagnetic", "kind_of_order_is_decided_in_this_method": false}, "notes_on_the_results": {"notes": ["The remaining notes are on the crystal's structure and ground state.", "The lowest calculated mixture of competing phases rests on the fitted energy of Fe, with which that metal's compounds are usually off by 0.1 eV for each of its atoms, and seldom by over 0.3. Alloys and other metal-rich compounds of Fe are left out in r²SCAN+U, and one of them might lower the mixture.", "The magnetic order is undecided, since the lowest states are too close to rank with confidence. The spins lie 8.4 Å or more apart and hardly couple, so they would be paramagnetic at all but the lowest temperatures."]}, "run_times": {"this_property": ["HSE06 single point with band energies, 2 runs (64 atoms, 12 k-points, bands at 5 k-points, spin-polarised): 3.4 to 3.6 min each on 32 vCPUs (Intel Xeon).", "PBEsol+U single point, 2 runs (64 atoms, 4 k-points, spin-polarised): 17 to 31 s each on 4 vCPUs (Intel Xeon).", "PBEsol+U search for the lowest filling of the orbitals (64 atoms, 4 k-points, spin-polarised, light settings): 4.1 min on 16 vCPUs (Intel Xeon).", "Together these used 4.9 vCPU-hours."]}}